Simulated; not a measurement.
{"formula": "Na3AlP2", "space_group": "Ibam", "property": "electronic permittivity and Born charges", "method": {"name": "HSE06 perturbation theory, with the ions held, on the structure from r²SCAN", "program": "dft", "known_error": "In our tests of HSE06 on 19 crystals without moments, the electronic permittivity was typically 2% from the measured one, and at worst 35% too low."}, "notes": ["The indices and the reflectance, at normal incidence, hold well below the gap and above the vibrations, and the polarisability is by Clausius and Mossotti's relation. A single permittivity is a mean over directions, and the single index and the reflectance follow from the mean electronic permittivity. The principal indices are listed lowest first, and the birefringence is their spread.", "Tensors have x along a and y in the plane of a and b, and a Born tensor is that of the atom at its site's listed position, with a row for each direction of the field. An element's sites are numbered in the structure's order.", "The structure's stability wasn't tested in HSE06.", "The remaining notes are on the crystal's structure and ground state.", "The gap in r²SCAN is typically 20 to 30% too narrow, by our tests."], "caution": "Some of these results are doubtful; see the notes after them.", "structure": {"cell": {"a": 6.758, "b": 13.198, "c": 6.003}, "sites": [["Na", "4a", 0, 0, 0.25], ["Na", "8j", 0.1881, 0.3091, 0], ["Al", "4b", 0.5, 0, 0.25], ["P", "8j", 0.1975, 0.6013, 0]], "relaxed_in": "r²SCAN", "starting_structure": "a measured one from the Crystallography Open Database"}, "values": {"electronic_permittivity": 5.64, "refractive_index": 2.38, "principal_refractive_indices": [2.305, 2.313, 2.503], "birefringence": 0.198, "reflectance_below_the_gap": 0.166, "electronic_polarisability_Å3_per_formula_unit": 19.4, "electronic_permittivity_tensor": [[5.35, 0, 0], [0, 5.31, 0], [0, 0, 6.26]], "born_charges_e": [{"site": "Na1", "mean": 0.88, "tensor": [[1.38, 0, 0], [0, 0.42, 0], [0, 0, 0.84]]}, {"site": "Na2", "mean": 1.17, "tensor": [[0.93, -0.31, 0], [-0.19, 1.39, 0], [0, 0, 1.19]]}, {"site": "Al", "mean": 1.92, "tensor": [[1.41, 0, 0], [0, 1.24, 0], [0, 0, 3.1]]}, {"site": "P", "mean": -2.57, "tensor": [[-2.33, -0.72, 0], [-0.69, -2.22, 0], [0, 0, -3.16]]}]}, "ground_state": {"method": "r²SCAN", "program": "dft", "energy_above_hull_meV_per_atom": 0, "magnetic_order": "none"}, "notes_on_the_results": {"notes": ["Those differ slightly, which adds to the error of any difference between the runs, and can by itself fail a check.", "The field's first k-mesh was too coarse, so HSE06's response is from a finer one."]}, "run_times": {"this_property": ["HSE06 single point (12 atoms, 16 k-points): 8 s on 16 vCPUs (AMD EPYC).", "HSE06 DFPT permittivity and Born charges with their ground state (12 atoms, 16 k-points): 8.4 min on 16 vCPUs (AMD EPYC).", "r²SCAN DFPT permittivity and Born charges with their ground state (12 atoms, 16 k-points): 54 s on 4 vCPUs (AMD EPYC).", "r²SCAN DFPT permittivity and Born charges with their ground state (12 atoms, 48 k-points, further k-points of its own for the field's response): 11 s on 16 vCPUs (AMD EPYC).", "HSE06 DFPT permittivity and Born charges with their ground state (12 atoms, 75 k-points, further k-points of its own for the field's response): 54 s on 32 vCPUs (AMD EPYC).", "Together these used 2.9 vCPU-hours."]}}